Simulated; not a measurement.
{"step": "MoCp(CO)2(NO)* → MoCp(CO)2* + NO*", "covered_by": "CO*, 16 in the cell, or 9.1 a nm²", "abbreviations": {"Cp": "cyclopentadienyl, C5H5"}, "face": "Mo(110)", "about": "Part of a network of reactions for the thermal atomic layer deposition of Mo on itself. The slab was cut from the crystal at rev-vdW-DF2's lattice (a = 3.149 Å), and is 6.7 Å thick, with its lowest 50% of atoms held. In rev-vdW-DF2's tests of this slab with Cl, CO and an adatom, a finer k-mesh than the energies' moved an energy of adsorption by up to 0.03 eV (1.5%), a wider cell (where the site was the same) by 0.02 eV (0.8%), and more held layers by 0.02 eV (0.9%), where the percentages are of those energies' mean size. ", "method": "Plane-wave PAW DFT in our DFT code. rev-vdW-DF2 made the structures and vibrations, from starts that learned potentials proposed, and r²SCAN+rVV10, optB88-vdW and RPBE are single points on those structures. optB88-vdW is close kin to rev-vdW-DF2, so their agreement shows little. RPBE has no dispersion, so it binds large fragments too weakly, to the slab and to each other. A star marks what is adsorbed. Energies are electronic, with no zero-point energy unless they say so. PET-MAD ran with D3 dispersion. The slab is Mo100, with its lowest 50 atoms held, in a cell of 1.75 nm² by 25 Å, with a dipole correction. Its k-mesh is 2×2 shifted for structures and 3×3 for energies, which are extrapolated from a Gaussian smearing of 0.2 eV. Each energy had a search for lower electronic states. rev-vdW-DF2's also tested for a magnet, and the other methods have spin only where it found one. In a bond or a structure the slab's atoms are marked (s) and the layer's (l), and z is from the slab's highest atom under the layer alone. Atoms count as bonded within 1.22 times the sum of their covalent radii plus 0.1 Å, and hollows of different stacking aren't told apart. Wavenumbers are with the slab held still, so by the reduced mass the stretch of a bond to one of its atoms is too low, by up to about half where that atom is much the lighter. The layer is held still too, so the stretch of a heavy atom's bond to one of its light atoms can be several times too low. The layer's copies are spectators, and whatever the equation names is added to them. Every structure has that same count, which stay whole on the slab but are arranged anew, and its energy is taken against the layer alone, as its own search arranged it, which needn't be the lowest way. What is added can squeeze the spectators into the rest of a small cell, which can cost more than on a wide face at this coverage. Only a metal atom that is added, bare or in a complex, may bond to spectators, and not if one of its ligands is their like. Any other bond to one counts as another species, and so as another step. Whether such a layer would form, or last at a process's temperature, isn't tested here. Each reactant and product is at its lowest found, in a cell of its own with the whole layer. But MoCp(CO)2(NO)* was sought by landing the free molecule, so a lower form may lie behind a barrier. A path may pass through such a form, and the values still count from the given one.", "the_layer_alone_in_rev-vdW-DF2": {"copies_by_their_bonds": {"C to 1 Mo": 5, "C to 3 Mo": 4, "C to 2 Mo": 3, "C to 2 Mo; O to 1 Mo": 2, "C to 3 Mo; O to 1 Mo": 1, "C to 4 Mo; O to 2 Mo": 1}}, "search": "The learned potential PET-MAD began 36 scans and 80 guesses with the bonds half made, tried tops in 144 further arrangements of the spectators, and refined the lowest. DFT tried 3 of its lowest paths, and a lower one may exist. Moves between sites, of the spectators too, are taken to be faster than the step.", "known_errors": ["Against 15 barriers of small molecules on Ru, Rh, Ir and NiAl, derived from measurements (three are those of functionals that match molecular beams, one of them RPBE), the mean absolute error was 0.41 eV (46% of the mean size) in rev-vdW-DF2, 0.50 (55%) in r²SCAN+rVV10, 0.35 (39%) in optB88-vdW and 0.16 (18%) in RPBE. On average rev-vdW-DF2 put the 7 from the gas 0.56 eV (77%) too low, the 5 splittings on the surface 0.29 eV (31%) too low and the 3 recombinations 0.28 eV (22%) too high. In rev-vdW-DF2, 29 differences between them of over 0.2 eV (0.87 on average) were 58% off, and 86% had the right sign. So rev-vdW-DF2 missed our pass mark (0.2 eV and 25%, with differences under 50% off and 85% right in sign). RPBE met it. Trends between faces are barely tested. No measured case had a halogen, a precursor or a large ligand, or was on Mo or a silicide.", "In all 26 whole reactions that were checked against tabulated enthalpies (of metal halides, carbonyls and RuO₄), all four methods put the way from the gaseous precursor to the film too far uphill, by a mean 1.6 to 1.9 eV a molecule (47% to 57% of the mean size). Their spread doesn't show this error, and how it's shared among the steps is unknown.", "That check is of clean faces. Among spectators only two values were checked, water's binding among O on Ru and CO's barrier to burning among O on Rh (with 0.44 of a layer, against the measured 0.5), and the mean absolute error was 0.18 eV (20% of the mean size) in rev-vdW-DF2, 0.33 (37%) in r²SCAN+rVV10, 0.18 (21%) in optB88-vdW and 0.27 (30%) in RPBE. These are too few for a pass.", "A lower arrangement may exist. A fragment that is no step's reactant has seldom had such a start.", "Of 161 random states and tops on covered faces, a search twice as long from another seed found one lower by over 0.1 eV for 29 (18%), by 1.12 eV at most, and only a higher one for 25. It found one for 1 of the 2 that had none.", "In 14 random cases with no spin in the narrower cells, VASP's r²SCAN+rVV10 gave the saddles' heights over their two ends within 0.008 eV of this program's on average (1.0% of their mean size), and 0.04 eV at worst."], "outcome": "The top is a saddle that was converged on DFT's forces, with a negative curvature along its mode. DFT relaxations from its two sides gave the structures before and after it. Those could stop at 0.05 eV/Å, so either may be a shelf and no true minimum.", "top_above_the_reactants_eV": {"covered": {"rev-vdW-DF2": 1.72, "r²SCAN+rVV10": 1.79, "optB88-vdW": 1.82, "RPBE": 1.89, "range": "0.17 eV, 9% of their mean size (0.10 eV without RPBE)"}, "clean": {"rev-vdW-DF2": 0.52, "r²SCAN+rVV10": 0.51, "optB88-vdW": 0.53, "RPBE": 0.55}}, "top_above_the_free_molecule_eV": {"covered": {"rev-vdW-DF2": -3.29, "r²SCAN+rVV10": -3.82, "optB88-vdW": -3.13, "RPBE": 0.49, "range": "4.31 eV, 161% of their mean size (0.69 eV without RPBE)", "signs": "differ, but only by RPBE's"}, "clean": {"rev-vdW-DF2": -5.62, "r²SCAN+rVV10": -6.26, "optB88-vdW": -5.43, "RPBE": -2.95}}, "rise_of_the_top_from_the_clean_face_eV": {"rev-vdW-DF2": 2.33, "r²SCAN+rVV10": 2.44, "optB88-vdW": 2.3, "RPBE": 3.44, "range": "1.14 eV, 43% of their mean size (0.14 eV without RPBE)", "signs": "agree"}, "rates": {"about": "By transition-state theory, at kT/h over the highest in free energy of the top and the two sides, with no tunnelling, diffusion or count of equivalent paths. Where two fragments meet, a constant is per site, and is to be multiplied by both coverages. The adsorbate's atoms vibrate harmonically on a rigid slab, with imaginary modes and those under 50 cm⁻¹ raised to that, which understates the entropy of what is loosely bound. They leave out the layer's own vibrations and the entropy of its arrangements. The products apart have no energy here, so no rise to them is counted.", "°C": [200, 300, 400], "forward": {"rev-vdW-DF2_zero_point_change_to_the_top_eV": -0.07, "rev-vdW-DF2_prefactor_over_the_top_at_300_°C_per_s": "2.7e+13", "log10_rate_constant_per_s": {"rev-vdW-DF2": [-4.2, -1.1, 1.1], "r²SCAN+rVV10": [-5.0, -1.7, 0.6], "optB88-vdW": [-5.3, -2.0, 0.4], "RPBE": [-6.0, -2.5, -0.1], "range": [1.8, 1.4, 1.2], "range_without_RPBE": [1.1, 0.9, 0.7]}}, "from_the_gas": {"about": "Of an ideal gas that is trapped at every collision, and then either leaves or takes this step, on 15 sites a nm². It assumes a free way to where the path begins, which may be a ready hole in the layer, so the real chance may be orders of magnitude lower.", "collisions_per_site_and_s_at_10_Pa": [5100.0, 4700.0, 4300.0], "log10_chance_per_collision_if_the_way_in_is_free": {"rev-vdW-DF2": [0.0, 0.0, 0.0], "r²SCAN+rVV10": [0.0, 0.0, 0.0], "optB88-vdW": [0.0, 0.0, 0.0], "RPBE": [-13.0, -12.2, -11.5], "range": [13.0, 12.2, 11.5], "range_without_RPBE": [0.0, 0.0, 0.0]}}}, "in_rev-vdW-DF2": {"apart": {"MoCp(CO)2(NO)*": "Mo to 3 Mo; C to 3 Mo (×2); O to 1 Mo; O to 2 Mo (×2); N to 3 Mo"}, "along_the_path": {"before": {"eV_against_the_top_on_the_structures_mesh": -0.26, "parting_Mo1–O17_Å": 2.3, "bonded": "Mo to 4 Mo; C to 3 Mo (×2); O to 2 Mo (×2); N to 3 Mo"}, "top": {"eV_against_the_top_on_the_structures_mesh": 0.0, "parting_Mo1–O17_Å": 2.7, "bonded": "Mo to 4 Mo; C to 3 Mo (×2); O to 2 Mo (×2); N to 4 Mo; O to 1 Mo"}, "after": {"eV_against_the_top_on_the_structures_mesh": -0.32, "parting_Mo1–O17_Å": 3.31, "bonded": "Mo to 4 Mo; C to 3 Mo (×2); O to 2 Mo (×3); N to 4 Mo"}}, "at_the_top": {"bonds_to_the_slab_Å": {"Mo1–Mo(s)": [2.67, 2.86, 3.17, 3.2], "C12–Mo(s)": [2.17, 2.26, 2.38], "O13–Mo(s)": [2.16, 2.55], "C14–Mo(s)": [2.15, 2.28, 2.38], "O15–Mo(s)": [2.16, 2.43], "N16–Mo(s)": [1.97, 2.05, 2.35, 2.37], "O17–Mo(s)": [2.29]}, "own_bonds_Å": {"Mo1–C2": 2.37, "Mo1–C4": 2.35, "C2–C4": 1.42, "Mo1–C6": 2.33, "C4–C6": 1.43, "Mo1–C8": 2.34, "C6–C8": 1.43, "Mo1–C10": 2.35, "C2–C10": 1.43, "C8–C10": 1.43, "Mo1–C12": 2.03, "C12–O13": 1.33, "Mo1–C14": 2.05, "C14–O15": 1.34, "N16–O17": 1.36}, "bader_charge_e": -2.36, "bader_charges_e": {"Mo1": 1.25, "C2": -0.1, "C4": -0.1, "C6": -0.11, "C8": -0.09, "C10": -0.12, "C12": -0.13, "O13": -1.05, "C14": -0.17, "O15": -1.05, "N16": -0.68, "O17": -0.6}, "work_function_eV": {"the_layer_alone": 6.41, "with_it": 5.8}, "wavenumbers_cm-1": "58 76 89 97 134 150 153 171 179 201 226 292 302 311 325 335 345 350 357 434 457 515 560 581 590 637 819 821 837 866 877 937 946 969 1000 1007 1053 1057 1094 1113 1139 1249 1347 1350 1410 1421 3138 3145 3151 3156 3165", "to_the_nearest_spectators_Å": ["H11–O(l) 2.48", "N16–C(l) 2.71", "O13–O(l) 2.90"], "structure_Å": "Mo1 0.00 0.00 2.08; C2 -0.15 -1.09 4.18; H3 -0.38 -2.15 4.20; C4 1.15 -0.53 4.07; H5 2.09 -1.09 4.03; C6 1.01 0.89 3.98; H7 1.82 1.60 3.88; C8 -0.38 1.20 4.05; H9 -0.82 2.20 4.02; C10 -1.10 -0.03 4.16; H11 -2.18 -0.14 4.20; C12 1.89 -0.09 1.33; O13 3.17 -0.20 1.64; C14 -0.75 1.75 1.32; O15 -1.29 2.94 1.61; N16 -1.99 -2.84 0.81; O17 -1.47 -2.26 1.92; Mo(s) -1.00 -1.45 -0.18; Mo(s) -2.00 0.91 -0.21; Mo(s) 1.56 -1.58 -0.22; Mo(s) 0.75 1.06 -0.25; Mo(s) 3.42 0.95 -0.17; Mo(s) 4.35 -1.57 -0.16; Mo(s) -0.22 3.52 -0.18; Mo(s) -2.86 3.55 -0.14; Mo(s) -0.32 -4.16 -0.23; Mo(s) -3.08 -4.37 -0.03; Mo(s) -3.81 -1.69 -0.15; O(l) -3.57 1.39 2.82; C(l) -3.74 -4.61 1.88; O(l) 5.86 -0.62 2.64"}}, "doubts": ["The barrier to getting through the layer from the gas has no estimate here, and may be what limits this step.", "Some of these results are doubtful; see the notes after them."], "notes_on_the_results": {"doubts": ["In rev-vdW-DF2 1 of 4 starts of MoCp(CO)2(NO)* didn't stay as they were. The lowest of those became MoCpN(CO)2* + O*, 2.88 eV below the given state, which may be short-lived.", "In rev-vdW-DF2 2 of 4 starts of MoCp(CO)2(NO)* on the clean face didn't stay as they were. The lowest of those became MoCpN(CO)2* + O*, 3.82 eV below the given state, which may be short-lived.", "On PET-MAD 39 of 112 starts of MoCp(CO)2(NO)* on the clean face broke up, so it may split as it lands. Its state is only the lowest that stayed whole.", "On a rigid slab the saddle has no imaginary mode, so its lowest one is left out of the rates."]}, "run_times": ["a search for a fragment's layers with the learned potential PET-MAD (166 atoms): 9,360 s on 16 vCPUs (AMD EPYC).", "anneals by molecular dynamics, and relaxations with a learned potential, and not DFT (132 atoms): 78 s on one shared H100.", "relaxations with a learned potential, and not DFT (132 atoms): 2 s on one shared H100.", "rev-vdW-DF2 relaxation of a slab in our DFT code, 4 runs (132 atoms): 332 to 587 s each on 16 vCPUs (AMD EPYC, Intel Xeon).", "rev-vdW-DF2 single point on a slab in our DFT code, with a search for lower electronic states, 3 runs (132 atoms): 94 to 720 s each on 16 vCPUs (AMD EPYC).", "a search for a fragment's poses with the learned potential PET-MAD (117 atoms): 1,291 s on 16 vCPUs (AMD EPYC).", "a search for a step's saddles with the learned potential PET-MAD, 2 runs (117 to 149 atoms): 5,259 to 5,884 s each on 16 vCPUs (AMD EPYC, Intel Xeon).", "a search for a fragment's poses among spectators with the learned potential PET-MAD (149 atoms): 2,604 s on 16 vCPUs (Intel Xeon).", "rev-vdW-DF2 search for a saddle and its ends in our DFT code, with the learned potential PET-MAD choosing the steps (149 atoms): 12,022 s on 16 vCPUs (Intel Xeon).", "r²SCAN+rVV10 single point on a slab in our DFT code, with a search for lower electronic states, 2 runs (132 to 149 atoms): 339 to 402 s each on 16 vCPUs (AMD EPYC).", "optB88-vdW single point on a slab in our DFT code, with a search for lower electronic states, 2 runs (132 to 149 atoms): 121 to 175 s each on 16 vCPUs (AMD EPYC, Intel Xeon).", "RPBE single point on a slab in our DFT code, with a search for lower electronic states, 2 runs (132 to 149 atoms): 113 to 146 s each on 16 vCPUs (AMD EPYC, Intel Xeon).", "a run of our DFT code that needed more memory (149 atoms): 407 s on 16 vCPUs (Intel Xeon).", "rev-vdW-DF2 single point on a slab in our DFT code, with a search for lower electronic states (149 atoms): 443 s on 32 vCPUs (AMD EPYC).", "rev-vdW-DF2 force constants of an adsorbate by finite differences in our DFT code, 3 runs (149 atoms): 1,163 to 8,720 s each on 16 vCPUs (AMD EPYC, Intel Xeon)."]}